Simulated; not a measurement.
{"property": "how strain changes a hop's barrier", "host": "zinc-blende BN", "formula": "BN", "defect": "an interstitial H", "symbol": "H_i", "method": "Plane-wave PAW DFT, in a supercell of 256 sites with one k-point away from Γ, Gaussian smearing of 0.01 eV and no symmetry, at 0 K and without vibrations, dispersion or spin–orbit coupling. The starts are the lowest form and the highest saddle of the lowest path for long-range travel that a search with elastic bands had found in r²SCAN, without strain and with an older build. r²SCAN relaxed the atoms to 0.005 eV/Å without strain, and to 0.01 at each strain of the series. The saddle, to twice those forces, came from a minimum-mode search that tested its curvature and order once but not its ends, and was mostly followed by relaxations across that mode and our own Newton steps along it. HSE06 and PBEsol each moved the atoms again, without strain. Each method has its own lattice and elastic constants, and its cutoff's middle is 570 eV in r²SCAN, 510 eV in HSE06 and 510 eV in PBEsol. Each relaxed cell was searched for lower electronic states. A strained one starts from the unstrained structure and magnetic order, so another form may come lower under strain. Dipoles come from the stress less the perfect supercell's, averaged over the defect's own symmetry. Charged formation energies have Kumagai and Oba's correction, with r²SCAN's static permittivity and its slope in the strain. Their dipoles take the band edge's own slope, in place of the program's estimated offset. A barrier is a plain difference of energies.", "known_error": "This kind missed its check against measurements. The main methods missed five measured migration volumes, all small, by 93% of their mean size on average. Only one was in a host with a gap, germanium, where r²SCAN has the right sign but over twice the size. No saddle's anisotropy was checked. A migration volume can depend on the supercell's size, mostly in oxides and Ge. In r²SCAN a larger supercell changed 13 of 77 migration volumes by over 10% and 0.5 Å³, with a median of 19% among those. Ten of them were among the 32 in oxides, and two among the five in Ge.", "definitions": "Strain and stress are positive in tension. The conventional cell's a lies along x and its b in the plane of x and y, and tensors are listed as xx, yy, zz, yz, xz and xy. The elastic dipole is minus the formation energy's slope in the strain, with the atoms' chemical potentials fixed. The relaxation volume is that energy's slope in the pressure, where 1 Å³ is 6.24 meV/GPa. It's the crystal's change of volume at a fixed number of sites. An atom's listed neighbours are only its nearest, and may leave out bonds that are over about a tenth longer. A charged defect's values depend on where its electrons go, and have the Fermi level tied to the valence band's top unless they name the conduction band. Where a strain splits either edge, dipoles and slopes take its mean. The barrier is the saddle's energy over the lowest form's, which needn't lie beside it, and leaves out the defect's formation. The migration dipole is the saddle's less the mean over the lowest form's orientations, and a positive migration volume means that pressure raises the barrier. Under biaxial strain the crystal is a film on the named plane with a free face, and under uniaxial stress a bar along the named direction with free sides, both by linear elasticity. Slopes are for the printed orientation under each equivalent plane or direction. The series takes at each sign the one that lowers the energy most, as if the defect could turn, and does so for the form and the saddle separately, so it gives the easiest copy of this hop, which needn't be enough for long-range travel. The barrier's slopes hold only while a strain splits the lowest form's orientations by less than kT.", "notes": ["This charge needn't be the stable one at a given Fermi level."], "host_crystal": {"space_group": "F-43m", "a_b_c_Å": {"r²SCAN": [3.61, 3.61, 3.61], "HSE06": [3.596, 3.596, 3.596], "PBEsol": [3.606, 3.606, 3.606]}, "volume_per_atom_Å3": {"r²SCAN": 5.88, "HSE06": 5.81, "PBEsol": 5.86}, "bulk_modulus_GPa": {"r²SCAN": 390, "HSE06": 404, "PBEsol": 386}, "elastic_constants_in_r²SCAN_GPa": {"C11": 823, "C12": 174, "C44": 467}, "band_gap_eV": {"r²SCAN": 5.0, "HSE06": 5.8, "PBEsol": 4.29}, "gap_under_pressure_meV_per_GPa": {"r²SCAN": 3.3, "HSE06": 3.3, "PBEsol": 2.7}}, "lowest_form": {"charge": 1, "net_spin_μB": 0, "structure_in_r²SCAN": {"point_group_within_0.04_Å": "m", "in_words": "One H lies between the sites, with 1 N at 1.00 Å and 1 B at 1.40 Å. The host's other largest moves are B by 0.42 Å.", "nearest_atoms_Å": ["H 0.00 0.00 0.00", "N -0.70 0.70 0.16", "B 0.54 -0.54 -1.17"]}, "Bader_charges_and_volumes_in_r²SCAN": "H +0.26 e and 1.6 Å³; the perfect host's B +2.26 e and 1.5 Å³; the perfect host's N -2.26 e and 10.3 Å³", "elastic_dipole_eV": {"r²SCAN": [9.3, 9.3, 12.4, 6.6, -6.6, -3.9], "HSE06": [9.0, 9.0, 12.2, 6.3, -6.3, -3.4], "PBEsol": [8.5, 8.5, 11.6, 5.5, -5.5, -2.6]}, "relaxation_volume_Å3": {"r²SCAN": 4.3, "HSE06": 4.0, "PBEsol": 4.0}, "relaxation_volume_with_the_Fermi_level_at_the_conduction_band_Å3": {"r²SCAN": 4.8, "HSE06": 4.5, "PBEsol": 4.4}}, "saddle": {"charge": 1, "net_spin_μB": 0, "structure_in_r²SCAN": {"point_group_within_0.04_Å": "mm2", "in_words": "One H lies between the sites, with 2 N at 1.28 Å and 1 B at 1.35 Å.", "nearest_atoms_Å": ["H 0.00 0.00 0.00", "N 0.25 0.89 0.89", "N 0.25 -0.89 -0.89", "B 1.35 0.00 0.00"]}, "Bader_charges_and_volumes_in_r²SCAN": "H +0.46 e and 1.1 Å³", "elastic_dipole_eV": {"r²SCAN": [9.1, 5.0, 5.0, -1.4, 0.0, 0.0], "HSE06": [8.7, 4.8, 4.8, -1.6, 0.0, 0.0], "PBEsol": [8.4, 5.0, 5.0, -1.5, 0.0, 0.0]}, "relaxation_volume_Å3": {"r²SCAN": 2.6, "HSE06": 2.4, "PBEsol": 2.5}, "relaxation_volume_with_the_Fermi_level_at_the_conduction_band_Å3": {"r²SCAN": 3.1, "HSE06": 3.0, "PBEsol": 3.0}}, "hop": {"largest_moves_between_its_ends": "H by (-0.6, 1.2, 0.7) Å", "barrier_eV": {"r²SCAN": 0.38, "HSE06": 0.31, "PBEsol": 0.18}, "migration_dipole_eV": {"r²SCAN": [-1.3, -5.4, -5.4, -1.4, 0.0, 0.0], "HSE06": [-1.4, -5.3, -5.3, -1.6, 0.0, 0.0], "PBEsol": [-1.2, -4.5, -4.5, -1.5, 0.0, 0.0]}, "migration_volume_Å3": {"r²SCAN": -1.7, "HSE06": -1.6, "PBEsol": -1.4}, "slopes_of_the_barrier": {"meV_per_%_of_biaxial_strain": {"(0 0 1), (0 1 0)": {"r²SCAN": 44, "HSE06": 44, "PBEsol": 37}, "(1 0 0)": {"r²SCAN": 102, "HSE06": 100, "PBEsol": 85}}, "meV_per_%_of_strain_under_uniaxial_stress": {"[1 1 0], [1 -1 0], [1 0 -1], [1 0 1]": {"r²SCAN": 22, "HSE06": 22, "PBEsol": 19}, "[0 1 1]": {"r²SCAN": 66, "HSE06": 67, "PBEsol": 58}, "[0 1 -1]": {"r²SCAN": 37, "HSE06": 34, "PBEsol": 28}}}, "classical_rates_with_an_assumed_prefactor_of_1e13_per_s": {"at_400_°C": {"log10_of_hops_per_s": {"r²SCAN": 10.2, "HSE06": 10.6, "PBEsol": 11.7}, "factor_at_1_GPa_of_pressure": {"r²SCAN": 1.2, "HSE06": 1.2, "PBEsol": 1.2}, "range_of_the_methods_in_decades": 1.5}}}, "agreement_of_the_methods": "Each of the defect's volumes and slopes has 3 methods. Of the 10 that aren't close to zero, they agree on every sign, and their range is a median 13% of the largest size.", "series_in_r²SCAN": {"hydrostatic_pressure": {"volume_change_%": [-1.5, 0.0, 1.5], "pressure_GPa": [6.04, 0.0, -5.69], "lowest_form": {"mean_distance_from_H_to_its_1_nearest_N_Å": [1.004, 1.002, 1.0]}, "saddle": {"mean_distance_from_H_to_its_2_nearest_N_Å": [1.278, 1.283, 1.287]}, "barrier_eV": [0.32, 0.38, 0.441]}, "biaxial_strain_on_(0 0 1)_unless_another_is_named": {"strain_%": [-2.0, -1.0, 0.0, 1.0, 2.0], "stress_GPa": [-19.91, -9.59, 0.0, 8.9, 17.17], "volume_change_per_unit_strain": 1.58, "lowest_form": {"plane": ["(0 0 1)", "(0 0 1)", null, "(0 1 0)", "(0 1 0)"], "mean_distance_from_H_to_its_1_nearest_N_Å": [1.009, 1.005, 1.002, 1.0, 0.999]}, "saddle": {"plane": ["(1 0 0)", "(1 0 0)", null, "(0 0 1)", "(0 0 1)"], "mean_distance_from_H_to_its_2_nearest_N_Å": [1.262, 1.272, 1.283, 1.285, 1.287]}, "barrier_eV": [0.249, 0.311, 0.38, 0.441, 0.508]}, "uniaxial_stress_along_[1 1 0]_unless_another_is_named": {"strain_%": [-1.0, 0.0, 1.0], "stress_GPa": [-9.6, 0.0, 8.99], "volume_change_per_unit_strain": 0.79, "lowest_form": {"direction": ["[0 1 -1]", null, "[1 0 -1]"], "mean_distance_from_H_to_its_1_nearest_N_Å": [1.0, 1.002, 0.999]}, "saddle": {"direction": ["[0 1 1]", null, "[1 1 0]"], "mean_distance_from_H_to_its_2_nearest_N_Å": [1.273, 1.283, 1.284]}, "barrier_eV": [0.372, 0.38, 0.479]}}, "run_times": ["r²SCAN relaxation and search for lower states of the perfect supercell, in the DFT code (256 atoms): 100 s on 8 vCPUs (AMD EPYC).", "r²SCAN relaxation and search for lower states, in the DFT code (257 atoms): 140 s on 8 vCPUs (AMD EPYC).", "r²SCAN relaxations and searches for lower states under strain of the perfect supercell, in the DFT code, 8 runs (256 atoms): 153 to 431 s each on 8 vCPUs (AMD EPYC).", "r²SCAN relaxations and searches for lower states under strain, in the DFT code (257 atoms): 691 s on 8 vCPUs (AMD EPYC).", "r²SCAN saddle search and search for lower states, in the DFT code (257 atoms): 688 s on 8 vCPUs (Intel Xeon).", "r²SCAN saddle searches and searches for lower states under strain, in the DFT code (257 atoms): 651 s on 8 vCPUs (AMD EPYC).", "HSE06 relaxation and search for lower states of the perfect supercell, in the DFT code (256 atoms): 29 s on one H200.", "HSE06 relaxation and search for lower states, in the DFT code (257 atoms): 32 s on one H100.", "HSE06 saddle search and search for lower states, in the DFT code (257 atoms): 27 s on one H200.", "PBEsol relaxation and search for lower states of the perfect supercell, in the DFT code (256 atoms): 63 s on 8 vCPUs (AMD EPYC).", "PBEsol relaxation and search for lower states, in the DFT code (257 atoms): 109 s on 8 vCPUs (AMD EPYC).", "PBEsol saddle search and search for lower states, in the DFT code (257 atoms): 72 s on 8 vCPUs (AMD EPYC)."]}